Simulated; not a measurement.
{"formula": "KGdHgTe3", "space_group": "Cmcm", "property": "magnetic ordering temperature, exchange couplings and magnons", "method": {"name": "r²SCAN+rVV10 fit to collinear orders' energies, with a classical Monte Carlo", "program": "The DFT code and UppASD 6.0.2", "known_error": "Our tests had too few crystals with such spins to give its error."}, "notes": ["These values belong to the calculated collinear order, which may well not be the real one, and another order would have others.", "The couplings are from the energies of collinear orders, with the relaxed crystal held. 12 runs were made, in cells of up to 24 atoms. The k-meshes have 12 to 24 points.", "The Curie–Weiss temperature is much rougher than an ordering temperature, and can have the wrong sign where couplings compete.", "With the same couplings, quantum spins S would have mean-field and Curie–Weiss temperatures (S + 1)/S times as large as these classical ones.", "The model leaves out the spins' dipolar energy, which matters where they order at a few kelvin.", "The values leave out spin–orbit coupling.", "The remaining notes are on the crystal's structure and ground state.", "The gap in r²SCAN+rVV10 is typically 20 to 30% too narrow, by our tests.", "With spin–orbit coupling a gap in r²SCAN+rVV10 is usually too narrow, so it needn't be nearer the real one than the gap without.", "r²SCAN+rVV10 can choose the wrong magnetic order, or give one to a crystal that really has none."], "caution": "Some of these results are doubtful; see the notes after them.", "structure": {"cell": {"a": 4.465, "b": 15.477, "c": 11.737}, "sites": [["K", "4c", 0, 0.2425, 0.25], ["Gd", "4a", 0, 0, 0], ["Hg", "4c", 0, 0.5392, 0.25], ["Te", "4c", 0, 0.9214, 0.25], ["Te", "8f", 0, 0.3635, 0.55]], "relaxed_in": "r²SCAN+rVV10", "starting_structure": "a calculated one from the Open Quantum Materials Database"}, "values": {"neel_temperature_K": null}, "ground_state": {"method": "r²SCAN+rVV10", "program": "dft", "energy_above_hull_meV_per_atom": 10, "magnetic_order": "antiferromagnetic"}, "notes_on_the_results": {"notes": ["The fit is too poor for any of the figures below to be given as a value. Such a misfit comes from couplings of more than two spins, from orbitals that are filled differently in different orders, or from longer couplings than could be fitted.", "They are fitted to E = −Σ J e·e over pairs of unit vectors, so a positive J favours parallel spins. There are 4 couplings, out to 8.1 Å, which take in those of longer bonds. Of the couplings, 1 is too small to tell from none, and taken as none. The model lacks a coupling between spins two steps apart along a row of neighbours, at 8.9 Å, which no order in a merely doubled cell can show. The fit misses the energies by 0.09 meV per spin, where those energies span 1.3 meV per spin. The spins are Gd 7.0 μB, by the orders' net moments.", "The chief couplings in meV, each with the first atom's number of such neighbours and how their spins lie: Gd–Gd −0.25 (2 at 4.47 Å, opposed), −0.32 (2 at 5.87 Å, opposed), −0.05 (4 at 8.05 Å, half opposed).", "All of one atom's couplings add up to: Gd +1.16 meV. In such a sum each counts as positive where it favours this order. In the model, parallel spins lie 1.3 meV per spin above this order, with the structure held.", "Cooled in UppASD, the model ends in a spiral or canted state, 0.01 meV per spin below this order. That gain is 0.9% of the cooled state's energy. In that state the Gd–Gd pairs at 8.05 Å that are parallel in this order have a mean cosine of −0.14, and the Gd–Gd pairs at 8.05 Å that are opposed in this order have a mean cosine of −0.07. The gain is under twice what the fit misses its own energies by, so it doesn't show which state is really lower.", "In a classical Monte Carlo (UppASD) the cooled state orders at 2.2 K, against 4.5 K in mean field. That state isn't the collinear order that was calculated, but is nearly level with it and has no net moment either. The Curie–Weiss temperature is −5.3 K for these classical spins.", "The remaining notes are on the crystal's structure and ground state.", "The ground state's band edges weren't searched for again with spin–orbit coupling, so its gap with that may be too wide."]}, "run_times": {"this_property": ["r²SCAN+rVV10 single point, 10 runs (24 atoms, spin-polarised): from 10 s (12 k-points) to 27 s (15 k-points) on 16 vCPUs (Intel Xeon), summing to 3.2 min.", "r²SCAN+rVV10 single point, 2 runs (12 atoms, 24 k-points, spin-polarised): 32 to 49 s each on 4 vCPUs (Intel Xeon).", "UppASD, classical Heisenberg Monte Carlo temperature scan with the model's ground state (4 spins and 16 couplings per cell, supercells of some thousands of spins): 59 s on 16 vCPUs (Intel Xeon).", "Together these used 72 vCPU-minutes."]}}